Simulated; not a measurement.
{"formula": "V2CuGa", "space_group": "Pmmm", "property": "plasma frequency and Fermi velocity", "method": {"name": "r²SCAN", "program": "The DFT code and BoltzTraP2 26.3.1", "known_error": "In our tests on 28 metals, its plasma frequencies missed the measured ones by 13% in the median and were mostly too high, most of all in the magnets Fe and FeSn, at 1.7 and 2.6 times the measured."}, "notes": ["BoltzTraP2 interpolated the bands from 310 irreducible k-points. The sums over the Fermi surface are at 300 K, without spin–orbit coupling. The plasma frequency is Drude's, unscreened. All electrons are taken to have one mean free path λ, which isn't calculated. Correlations that make electrons heavier are left out.", "These are the figures of the magnetic order that is given, and can change much with that order.", "The remaining notes are on the crystal's structure and ground state.", "r²SCAN can give a metal moments that are too large, or that the real one lacks, and can choose the wrong order."], "values": {"plasma_frequency_eV": 3.71, "rms_fermi_velocity_1e5_m_per_s": 3.94, "resistivity_times_mean_free_path_1e-16_ohm_m2": 14.9, "lowest_plasma_frequency_eV": 2.97, "highest_plasma_frequency_eV": 4.13, "resistivity_times_mean_free_path_along_best_axis_1e-16_ohm_m2": 12.6, "resistivity_times_mean_free_path_along_worst_axis_1e-16_ohm_m2": 22.7}, "structure": {"cell": {"a": 2.612, "b": 4.029, "c": 5.084}, "sites": [["V", "2q", 0, 0, 0.2469], ["Cu", "1f", 0.5, 0.5, 0], ["Ga", "1h", 0.5, 0.5, 0.5]], "relaxed_in": "r²SCAN", "starting_structure": "a calculated one from the Alexandria database"}, "ground_state": {"method": "r²SCAN", "program": "dft", "energy_above_hull_meV_per_atom": 37, "magnetic_order": "antiferromagnetic"}, "notes_on_the_results": {"notes": ["The plasma frequency is 4.13 eV along c, 3.94 along a and 2.97 along b, with a root mean square of 3.71. On their own k-mesh, these sums have 0.45 states per eV and atom at the Fermi level.", "The resistivity times λ is 12.6 × 10⁻¹⁶ Ω m² along a, 12.8 along c and 22.7 along b, with a harmonic mean of 14.9."]}, "run_times": {"this_property": ["r²SCAN single point with band energies, 3 runs (8 atoms, 800 k-points, spin-polarised): from 22 s (bands at 310 k-points) to 42 s (bands at 320 k-points) on 16 vCPUs (Intel Xeon), summing to 91 s.", "BoltzTraP2, band interpolation and Boltzmann transport, 2 runs (8 atoms, 12 bands): 10 s (138 irreducible k-points) and 11 s (310 irreducible k-points) on 4 vCPUs (AMD EPYC).", "Together these used 26 vCPU-minutes."]}}